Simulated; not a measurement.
{"formula": "Sr4Ag3Zn", "space_group": "Pmm2", "property": "plasma frequency and Fermi velocity", "method": {"name": "r²SCAN", "program": "The DFT code and BoltzTraP2 26.3.1", "known_error": "In our tests on 28 metals, its plasma frequencies missed the measured ones by 13% in the median and were mostly too high, most of all in the magnets Fe and FeSn, at 1.7 and 2.6 times the measured."}, "notes": ["BoltzTraP2 interpolated the bands from 384 irreducible k-points. The sums over the Fermi surface are at 300 K, without spin–orbit coupling. The plasma frequency is Drude's, unscreened. All electrons are taken to have one mean free path λ, which isn't calculated. Correlations that make electrons heavier are left out."], "structure": {"cell": {"a": 4.499, "b": 4.697, "c": 11.979}, "sites": [["Sr", "1a", 0, 0, 0], ["Sr", "1b", 0, 0.5, 0.2825], ["Sr", "1c", 0.5, 0, 0.5011], ["Sr", "1d", 0.5, 0.5, 0.782], ["Ag", "1a", 0, 0, 0.7101], ["Ag", "1b", 0, 0.5, 0.5723], ["Ag", "1c", 0.5, 0, 0.201], ["Zn", "1d", 0.5, 0.5, 0.0801]], "relaxed_in": "r²SCAN", "starting_structure": "a calculated one from the Open Quantum Materials Database"}, "values": {"plasma_frequency_eV": 3.69, "rms_fermi_velocity_1e5_m_per_s": 5.41, "resistivity_times_mean_free_path_1e-16_ohm_m2": 21.5, "lowest_plasma_frequency_eV": 3.09, "highest_plasma_frequency_eV": 4.41, "resistivity_times_mean_free_path_along_best_axis_1e-16_ohm_m2": 15.7, "resistivity_times_mean_free_path_along_worst_axis_1e-16_ohm_m2": 32.0}, "ground_state": {"method": "r²SCAN", "program": "dft", "energy_above_hull_meV_per_atom": 0, "magnetic_order": "none"}, "notes_on_the_results": {"notes": ["The plasma frequency is 4.41 eV along b, 3.43 along a and 3.09 along c, with a root mean square of 3.69. On their own k-mesh, these sums have 0.56 states per eV and atom at the Fermi level.", "The resistivity times λ is 15.7 × 10⁻¹⁶ Ω m² along b, 22.5 along a and 32.0 along c, with a harmonic mean of 21.5."]}, "run_times": {"this_property": ["r²SCAN single point with band energies (8 atoms, 196 k-points, bands at 64 k-points): 36 s on 4 vCPUs (AMD EPYC).", "r²SCAN single point with band energies, 4 runs (8 atoms, 196 k-points): from 16 s (bands at 384 k-points) to 40 s (bands at 320 k-points) on 16 vCPUs (AMD EPYC), summing to 1.9 min.", "BoltzTraP2, band interpolation and Boltzmann transport, 3 runs (8 atoms, 7 bands): from 6 s (64 irreducible k-points) to 8 s (158 irreducible k-points) on 4 vCPUs (AMD EPYC), summing to 21 s.", "Together these used 34 vCPU-minutes."]}}